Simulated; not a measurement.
{"title": "Ligand exchange on a hydrogen-ended face, on Si(100)-(2×1), with one H on each dimer atom: SiMe₃(NHSiMe₃) binds at Si–H and loses NHSiMe₃ as SiMe₃(NH₂)", "sort": "ligand exchange on a hydrogen-ended face", "process": "Steps of this sort occur in a precursor's half-cycle of atomic layer deposition. These molecules and this surface are one of many combinations that were calculated for comparison, and need not be a working process.", "equation": "Si–H* + SiMe₃(NHSiMe₃) → Si–SiMe₃* + SiMe₃(NH₂)", "notation": "A star marks what is bound to the surface. Me is methyl, NHSiMe₃ is trimethylsilylamido and NH₂ is amido.", "surface": "Si(100)-(2×1), with one H on each dimer atom", "molecules": ["SiMe₃(NHSiMe₃), hexamethyldisilazane (HMDS)", "SiMe₃(NH₂), aminotrimethylsilane"], "series": [{"series": "on several surfaces: SiMe₃(NHSiMe₃) binds at X–H and loses NHSiMe₃ as SiMe₃(NH₂)", "what_changes": "the surface", "here": "Si(100)-(2×1), with one H on each dimer atom"}, {"series": "on Si(100)-(2×1), with one H on each dimer atom: SiMe₃L binds at Si–H and loses L as HL", "what_changes": "the ligand L", "here": "NHSiMe₃"}], "method": {"slab": "The slab was cut from the bulk crystal, with 7 atomic layers and an H-capped back. The lowest 2 layers and their H are held. The cell has r²SCAN+rVV10's own lattice constants. This is the flat monohydride, whereas a wafer that was last cleaned in HF is rougher and richer in H. For this record DFT relaxed all but the 32 held atoms of the slab's 80 (Si₅₆H₂₄), in a periodic cell of 10.87 by 10.87 Å at 90° (1.18 nm²) that is 30 Å high. Any DFT that went into making the slab beforehand, as for its lattice constants, was done in our DFT code, another plane-wave PAW code.", "dft": "Plane-wave PAW DFT in VASP 6.6.1, with a cutoff of 500 eV, a 2×2 mesh of k-points shifted from Γ by 0.5 and 0.5 of a step, Gaussian smearing of 0.01 eV and a dipole correction. Each gas is one molecule in a box, at the same cutoff. The PAW datasets are VASP's C_GW_new, H_GW, N_GW_new and Si, whose projectors are applied in real space on slabs. Structures were converged on r²SCAN+rVV10's own forces, to 0.03 eV/Å unless a doubt says otherwise, by our optimiser, in which a learned potential only chooses the next point. Each energy is then a single point from a fresh start, with its total moment held at a whole number. Where a closed shell on a slab had orbitals that polarise easily, or a narrow gap, a start with opposed moments was tried too, and a triplet if that won, if the gap was narrow or, in r²SCAN+rVV10, if one atom had filled and empty levels close together. A molecule with a small gap was tried at other total moments. Other methods began from r²SCAN+rVV10's moments, and on a slab kept an open shell's total. The lowest state is given, and that search can miss a lower one. The values in HSE06-D3(BJ), rev-vdW-DF2 and RPBE are such single points on r²SCAN+rVV10's structures, and not those methods' own minima or saddles. RPBE has no dispersion term, so can put a state that dispersion binds, as it does a large adsorbed molecule, far too high. Short launches in RPBE start each run, seed its spins, and print the charges of r²SCAN+rVV10's orbitals, which they then hold still. Their energies and forces, of which VASP can warn, aren't used.", "search": "Paths were searched with the potential PET-MAD (PET-MAD-S 1.6, learned from r²SCAN without spin), with D3(BJ) added. From 1 choice of reacting atoms it relaxed 224 poses with the bonds half made, tried to climb from 36 of them to saddles, and drove the bonds from 20 other starts, and found 40 paths, repeats included. A second learned potential made 148 further searches for saddles and relaxed 200 poses of the adsorbed gas. The path that is given began as the second potential's proposal. 8 of the lowest paths were then tried in DFT. The record gives one that runs downhill from the gas if there is one, and otherwise the lowest, preferring those without side reactions. Each saddle has a negative curvature in DFT, and was followed down on both sides. A lower path, or another reaction altogether, may exist. Any barrier between the gas and the path's start wasn't searched for in DFT.", "clusters": "A value “on a cluster” is the slab's in HSE06-D3(BJ), plus the named method's less HSE06-D3(BJ)'s on C6H29NSi6, which is cut from each structure around the reacting atoms, with H on its 8 cut bonds. A gas is its own cluster. Those runs are PySCF's, all-electron and scalar-relativistic (X2C), with density fitting and no counterpoise correction. The functionals are in x2c-TZVPPall with added diffuse functions, and the VV10 and rVV10 terms are evaluated on densities that were converged without them. Whatever the cluster leaves out, such as most of a molecule's binding by dispersion, stays the hybrid's. As a test of the cut, the change from r²SCAN+rVV10 to HSE06-D3(BJ) in the barrier differs by 0.05 eV between cluster and slab, or 3% of that value. In six other cases, ωB97M-V's values on a cluster lay a mean 0.07 eV (6%) from its values on the whole slab in our DFT code, mostly binding more, and 0.19 eV (25%) for one adsorption.", "zero_point_terms": "They are harmonic, from the vibrations of 12 atoms at and around the reacting bonds, with all the others held. Each is for r²SCAN+rVV10's own states, and needn't suit a method whose value is between others. None is given for a value whose free molecule isn't wholly among those atoms. DFT's are from central differences of 0.03 Å, which soften the turning of an X–H, so that a free H₂'s or HF's reads up to about 200i cm⁻¹. "}, "known_errors": ["This sort of step hasn't been checked against measurements. Where 17 of our saddles' energies from the gas were set against experiments, mostly for small molecules on silicon and metals, r²SCAN+rVV10 was off by 0.38 eV on average (70% of their mean size), and too low in 16. On the same structures the error was 0.30 eV (55%) in rev-vdW-DF2, 0.28 eV (51%) in RPBE. These checks, and any counts of repeated searches, are from calculations in our DFT code, another code. On our DFT code's structures for 81 cases, VASP's barriers and energies differed from that code's by a mean 0.016 eV in r²SCAN+rVV10 (1.4% of their mean size), by 0.009 eV or less in HSE06-D3(BJ) and RPBE (under 1%), and by 0.031 eV in rev-vdW-DF2 (3%). In the 38 quickest of 64 cases that were repeated whole, r²SCAN+rVV10's values differed by a median 0.013 eV (1%). But three of those searches ended with another path or site, and had values up to fourfold, or 1.5 eV, apart.", "In 97 random steps of this kind, searched with one potential, a second search with twice the tries found a path more than 0.1 eV lower, or one with no barrier, in 16, where barriers averaged 0.9 eV. Three slower ones hadn't ended, and neither search can find a mechanism that wasn't among its routes.", "In our DFT code, a finer k-mesh moved barriers and reaction energies by under 0.01 eV on average (under 1%), and by 0.17 eV at most.", "Energies are electronic ones, extrapolated to no smearing, with no zero-point, thermal or entropy terms and no spin–orbit coupling. They hold for this slab and coverage, and the slab's size wasn't varied for this case."], "reacting_bonds": {"site_and_mechanism": "at a SiH bonded to three Si, with that group's own hydrogen", "bonds_to_form": ["H79–N98", "Si81–Si55"], "bonds_to_break": ["Si55–H79"], "bonds_free_to_break_or_stay": ["Si81–N98"]}, "outcome": "One saddle was found on the path.", "values": [{"quantity": "barrier", "definition": "The energy of the saddle less that of the path's start.", "eV": {"r²SCAN+rVV10": 1.61, "HSE06-D3(BJ)": 1.48, "rev-vdW-DF2": 1.46, "RPBE": 2.05, "ωB97M-V on a cluster": 1.69}}, {"quantity": "saddle's energy from the gas", "definition": "The energy of the saddle less that of the reactants apart. It's negative where the saddle lies below the gas's level.", "eV": {"r²SCAN+rVV10": 1.12, "HSE06-D3(BJ)": 0.84, "rev-vdW-DF2": 0.94, "RPBE": 2.36, "ωB97M-V on a cluster": 1.11}, "agreement": "The slab's 3 methods with dispersion agree on the sign, and span 0.28 eV, or 25% of r²SCAN+rVV10's value. RPBE, without dispersion, has the same sign as r²SCAN+rVV10."}, {"quantity": "reverse barrier", "definition": "The energy of the saddle less that of the path's end.", "eV": {"r²SCAN+rVV10": 1.23, "HSE06-D3(BJ)": 1.26, "rev-vdW-DF2": 1.16, "RPBE": 1.46, "ωB97M-V on a cluster": 1.28}}, {"quantity": "largest rise", "definition": "Each method's own largest rise from one state to a later one, between the reactants and the products, among the states that it calculated. In r²SCAN+rVV10 it's from the path's start to the saddle.", "eV": {"r²SCAN+rVV10": 1.61, "HSE06-D3(BJ)": 1.48, "rev-vdW-DF2": 1.46, "RPBE": 2.36, "ωB97M-V on a cluster": 1.69}}, {"quantity": "adsorption energy", "definition": "The energy of the path's start less that of the reactants apart. It's negative where the gas binds, before it reacts. Only places near the reacting sites were searched.", "eV": {"r²SCAN+rVV10": -0.49, "HSE06-D3(BJ)": -0.63, "rev-vdW-DF2": -0.52, "RPBE": 0.31, "ωB97M-V on a cluster": -0.59}, "agreement": "The slab's 3 methods with dispersion agree on the sign, and span 0.14 eV, or 29% of r²SCAN+rVV10's value. RPBE, without dispersion, has the opposite sign to r²SCAN+rVV10."}, {"quantity": "reaction energy", "definition": "The energy of the products apart less that of the reactants apart. It's negative where the step releases energy. The surface after was relaxed from this path's end, and may not be in its lowest form.", "eV": {"r²SCAN+rVV10": 0.29, "HSE06-D3(BJ)": 0.06, "rev-vdW-DF2": 0.18, "RPBE": 0.51, "ωB97M-V on a cluster": 0.28}, "agreement": "The slab's 3 methods with dispersion agree on the sign, and span 0.23 eV, or 79% of r²SCAN+rVV10's value. RPBE, without dispersion, has the same sign as r²SCAN+rVV10."}, {"quantity": "reaction energy before anything leaves", "definition": "The energy of the path's end less that of the reactants apart.", "eV": {"r²SCAN+rVV10": -0.11, "HSE06-D3(BJ)": -0.42, "rev-vdW-DF2": -0.21, "RPBE": 0.9, "ωB97M-V on a cluster": -0.18}, "agreement": "The slab's 3 methods with dispersion agree on the sign, and span 0.31 eV, or 282% of r²SCAN+rVV10's value. RPBE, without dispersion, has the opposite sign to r²SCAN+rVV10."}, {"quantity": "desorption energy of what leaves", "definition": "The energy of the products apart less that of the path's end. It includes the surface's relaxation afterwards, and no barrier to it was searched for.", "eV": {"r²SCAN+rVV10": 0.4, "HSE06-D3(BJ)": 0.48, "rev-vdW-DF2": 0.39, "RPBE": -0.39, "ωB97M-V on a cluster": 0.45}, "agreement": "The slab's 3 methods with dispersion agree on the sign, and span 0.09 eV, or 22% of r²SCAN+rVV10's value. RPBE, without dispersion, has the opposite sign to r²SCAN+rVV10."}], "notes": ["A separate search over sites and conformers found no product of this equation alone that lies more than 0.05 eV below this path's.", "No rate is given, since the barrier or the vibrations that were calculated don't support one.", "HSE06-D3(BJ)'s exact exchange is on VASP's coarser grid (PRECFOCK = Fast). "], "states": {"about": "All of these are r²SCAN+rVV10's, unless a key names another method. An atom's number is its place in the cell, and a bonded neighbour is any atom within about 1.3 times the sum of the covalent radii, which at a saddle can be a mere contact. Energies count from the surface before the step, with any arriving gas far away. An imaginary wavenumber is from DFT's curvature along a direction that the optimiser's model gave, so its size is roughly a lower limit. Stiff vibrations are the harmonic ones above 1300 cm⁻¹, of the atoms around the reacting bonds alone. A slab's gap and edges are those of the whole thin slab at its k-points, surface states and underside included, so they aren't the material's own. Those points omit Γ, so they can overstate even the slab's gap, and serve only to compare states. Where a molecule has no bound empty level, its LUMO is a state of its box. The dipole is the whole cell's, and is positive where its positive end is on top. Bader's charges are left out where their basins were doubtful, and on a slab with covalent bonds between like atoms, where their signs can mislead. Hirshfeld's are on another scale, and are usually several times smaller. ", "in_order": [{"state": "the surface before the step", "is": "a minimum", "lengths_Å": {"Si55–H79": 1.49}, "stiff_vibrations_per_cm": [2156], "bonded_neighbours_Å": {"Si55": "H79 1.49, Si47 2.35, Si42 2.36, Si54 2.41", "H79": "Si55 1.49"}, "hirshfeld_charges_e": {"Si55": 0.07, "H79": -0.07}, "gap_eV": {"r²SCAN+rVV10": 1.69, "HSE06-D3(BJ)": 2.12}, "band_edges_from_the_vacuum_eV": {"r²SCAN+rVV10": {"highest_filled": -5.26, "lowest_empty": -3.56}, "HSE06-D3(BJ)": {"highest_filled": -5.5, "lowest_empty": -3.38}}, "dipole_e_Å": 0.04}, {"state": "the arriving gas", "is": "a molecule of Si₂C₆H₁₉N", "lengths_Å": {"Si81–N98": 1.73}, "stiff_vibrations_per_cm": [3549], "bonded_neighbours_Å": {"Si81": "N98 1.73, C86 1.87, C90 1.87, C82 1.87", "N98": "H108 1.01, Si95 1.73, Si81 1.73"}, "hirshfeld_charges_e": {"Si81": 0.42, "N98": -0.33}, "homo_lumo_gap_eV": {"r²SCAN+rVV10": 5.45, "HSE06-D3(BJ)": 5.77}}, {"state": "the path's start", "is": "a minimum", "energy_eV": -0.49, "lengths_Å": {"H79–N98": 2.74, "Si81–Si55": 4.62, "Si55–H79": 1.49, "Si81–N98": 1.73}, "stiff_vibrations_per_cm": [2181, 3535], "bonded_neighbours_Å": {"Si55": "H79 1.49, Si42 2.35, Si47 2.35, Si54 2.41", "H79": "Si55 1.49", "Si81": "N98 1.73, C86 1.87, C90 1.87, C82 1.87", "N98": "H108 1.01, Si95 1.73, Si81 1.73"}, "hirshfeld_charges_e": {"Si55": 0.07, "H79": -0.06, "Si81": 0.42, "N98": -0.33}, "gap_eV": {"r²SCAN+rVV10": 1.69, "HSE06-D3(BJ)": 2.12}, "dipole_e_Å": 0.06}, {"state": "the saddle", "is": "a saddle", "energy_eV": 1.12, "lengths_Å": {"H79–N98": 1.02, "Si81–Si55": 2.8, "Si55–H79": 2.6, "Si81–N98": 2.03}, "angles_deg": {"Si55–H79–N98": 114, "Si81–N98–H79": 105, "H79–Si55–Si81": 55, "N98–Si81–Si55": 80}, "stiff_vibrations_per_cm": [1534, 3346, 3427], "bonded_neighbours_Å": {"Si55": "Si42 2.38, Si47 2.38, Si54 2.44, Si81 2.80", "H79": "N98 1.02", "Si81": "C86 1.87, C82 1.89, C90 1.92, N98 2.03, Si55 2.80", "N98": "H108 1.02, H79 1.02, Si95 1.83, Si81 2.03"}, "hirshfeld_charges_e": {"Si55": -0.04, "H79": 0.1, "Si81": 0.36, "N98": -0.18}, "gap_eV": {"r²SCAN+rVV10": 1.66, "HSE06-D3(BJ)": 2.09}, "dipole_e_Å": 0.87}, {"state": "the path's end", "is": "a minimum", "energy_eV": -0.11, "lengths_Å": {"H79–N98": 1.01, "Si81–Si55": 2.37, "Si55–H79": 3.8, "Si81–N98": 4.17}, "stiff_vibrations_per_cm": [1569, 3500, 3585], "bonded_neighbours_Å": {"Si55": "Si47 2.36, Si42 2.37, Si81 2.37, Si54 2.41", "H79": "N98 1.01", "Si81": "C86 1.87, C82 1.87, C90 1.87, Si55 2.37", "N98": "H108 1.01, H79 1.01, Si95 1.74"}, "hirshfeld_charges_e": {"Si55": 0.01, "H79": 0.09, "Si81": 0.31, "N98": -0.3}, "gap_eV": {"r²SCAN+rVV10": 1.69, "HSE06-D3(BJ)": 2.12}, "dipole_e_Å": 0.18}, {"state": "the surface after the step", "is": "a minimum", "lengths_Å": {"Si81–Si55": 2.37}, "bonded_neighbours_Å": {"Si55": "Si47 2.36, Si81 2.37, Si42 2.37, Si54 2.41", "Si81": "C86 1.87, C82 1.87, C90 1.87, Si55 2.37"}, "hirshfeld_charges_e": {"Si55": 0.01, "Si81": 0.31}, "gap_eV": {"r²SCAN+rVV10": 1.69, "HSE06-D3(BJ)": 2.12}, "band_edges_from_the_vacuum_eV": {"r²SCAN+rVV10": {"highest_filled": -4.95, "lowest_empty": -3.25}, "HSE06-D3(BJ)": {"highest_filled": -5.22, "lowest_empty": -3.09}}, "dipole_e_Å": 0.24}, {"state": "the leaving gas", "is": "a molecule of SiC₃H₁₁N", "lengths_Å": {"H79–N98": 1.01}, "stiff_vibrations_per_cm": [1576, 3532, 3618], "bonded_neighbours_Å": {"H79": "N98 1.01", "N98": "H108 1.01, H79 1.01, Si95 1.73"}, "hirshfeld_charges_e": {"H79": 0.11, "N98": -0.32}, "homo_lumo_gap_eV": {"r²SCAN+rVV10": 5.59, "HSE06-D3(BJ)": 6.0}}]}, "structures": {"about": "Positions in Å of the reacting groups and the atoms that hold them, with the vacuum along +z. The slab is periodic in its plane, so two bonded atoms may be printed a cell apart. The minima and saddles are r²SCAN+rVV10's.", "the path's start": "Si42 6.87 9.43 13.72; Si47 9.59 12.15 13.72; Si54 10.37 8.65 14.92; Si55 8.67 10.36 14.93; H79 8.29 10.72 16.33; Si81 6.68 11.41 18.97; C82 7.56 13.00 18.50; H83 7.99 12.94 17.50; H84 6.86 13.85 18.53; H85 8.37 13.23 19.20; C86 5.32 11.02 17.75; H87 5.69 10.96 16.72; H88 4.54 11.79 17.77; H89 4.84 10.06 17.98; C90 5.93 11.64 20.66; H91 6.69 11.86 21.42; H92 5.40 10.73 20.98; H93 5.21 12.46 20.67; C94 9.84 8.11 19.56; Si95 9.41 9.93 19.55; C96 10.66 10.85 18.50; C97 9.50 10.65 21.27; N98 7.80 10.08 18.94; H99 9.19 7.55 20.23; H100 10.87 7.94 19.87; H101 9.72 7.68 18.55; H102 10.69 10.46 17.47; H103 10.42 11.92 18.43; H104 11.67 10.76 18.91; H105 10.50 10.55 21.69; H106 8.80 10.14 21.95; H107 9.25 11.71 21.28; H108 7.47 9.27 18.44", "the saddle": "Si42 6.93 9.46 13.74; Si47 9.56 12.11 13.77; Si54 10.32 8.72 14.91; Si55 8.59 10.42 15.14; H79 8.10 8.78 17.10; Si81 7.38 11.13 17.57; C82 8.12 12.84 17.22; H83 7.98 13.13 16.17; H84 7.66 13.59 17.87; H85 9.20 12.85 17.41; C86 5.63 10.91 16.94; H87 5.53 10.91 15.85; H88 5.03 11.73 17.33; H89 5.19 9.98 17.30; C90 7.08 11.41 19.44; H91 7.99 11.66 19.99; H92 6.58 10.59 19.96; H93 6.42 12.29 19.52; C94 9.82 7.07 18.73; Si95 9.34 8.82 19.11; C96 10.66 10.09 18.80; C97 8.73 8.86 20.87; N98 7.94 9.24 18.00; H99 9.03 6.38 19.03; H100 10.72 6.80 19.30; H101 10.03 6.90 17.68; H102 10.91 10.16 17.73; H103 10.35 11.08 19.14; H104 11.57 9.82 19.33; H105 9.48 8.38 21.50; H106 7.81 8.29 20.99; H107 8.56 9.87 21.26; H108 7.08 8.82 18.37", "the path's end": "Si42 6.89 9.45 13.76; Si47 9.60 12.13 13.72; Si54 10.36 8.67 14.93; Si55 8.67 10.38 15.02; H79 8.89 7.72 17.71; Si81 8.31 11.16 17.23; C82 8.05 13.01 17.12; H83 7.22 13.28 16.46; H84 7.82 13.42 18.11; H85 8.95 13.51 16.75; C86 6.80 10.36 18.01; H87 5.90 10.54 17.41; H88 6.64 10.78 19.01; H89 6.93 9.28 18.12; C90 9.84 10.82 18.25; H91 10.76 11.09 17.71; H92 9.90 9.77 18.54; H93 9.81 11.43 19.16; C94 10.88 5.21 17.58; Si95 10.42 6.39 18.96; C96 11.83 7.59 19.23; C97 10.09 5.42 20.52; N98 8.97 7.29 18.62; H99 10.09 4.48 17.43; H100 11.80 4.67 17.80; H101 11.03 5.74 16.63; H102 12.04 8.18 18.34; H103 11.62 8.28 20.05; H104 12.75 7.05 19.48; H105 10.96 4.84 20.81; H106 9.26 4.72 20.39; H107 9.84 6.09 21.36; H108 8.10 6.83 18.84"}, "run_times": ["search for the step's paths with the learned potential PET-MAD and D3(BJ) (108 atoms): 5,464 s on 16 vCPUs (AMD EPYC).", "first guesses at the step's saddles with the learned potential PET-MAD and D3(BJ) (108 atoms): 372 s on 16 vCPUs (AMD EPYC).", "searches for saddles and their ends with a learned potential, and not DFT, 3 runs (108 atoms): 13 to 252 s each on one shared H100.", "relaxations with a learned potential, and not DFT, 2 runs (92 to 108 atoms): 9 to 19 s each on one shared H100.", "checks of the proposed structures with the learned potential PET-MAD and D3(BJ), 2 runs (108 atoms): 84 to 213 s each on 8 vCPUs (AMD EPYC, Intel Xeon).", "search for the lowest product with the learned potential PET-MAD and D3(BJ) (108 atoms): 314 s on 16 vCPUs (AMD EPYC).", "single points of a molecule or a capped cluster in HSE06-D3(BJ), ωB97M-V, r²SCAN+rVV10, in a triple-zeta basis, in PySCF, 4 runs (14 to 28 atoms): 55 to 266 s each on 8 vCPUs (AMD EPYC).", "single points of a molecule or a capped cluster in HSE06-D3(BJ), ωB97M-V, r²SCAN+rVV10, in a triple-zeta basis, in PySCF, 3 runs (42 atoms): 344 to 430 s each on 16 vCPUs (AMD EPYC)."]}